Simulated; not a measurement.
{"property": "adsorption energy", "adsorbate": "SiMe3Cl", "adsorbate_name": "chlorotrimethylsilane", "adsorbate_formula": "C3H9ClSi", "surface": "dried amorphous SiO₂, with strained, exposed Si and 1.4 free OH per nm²", "series": ["Adsorption of trimethylsilyl compounds, Me3SiX, on dried amorphous SiO₂, with strained, exposed Si and 1.4 free OH per nm², changing the group X", "Adsorption of the methylchlorosilanes on dried amorphous SiO₂, with strained, exposed Si and 1.4 free OH per nm², changing the number of Cl", "Adsorption of SiMe3Cl on amorphous SiO₂, changing how the surface is ended"], "definition": "The energy of the slab with one adsorbate, less those of the relaxed clean slab and the free adsorbate, so that a negative one means binding. It has no zero-point, thermal or spin–orbit term.", "method": "Plane-wave PAW DFT, with a dipole correction and Gaussian smearing of 0.01 eV, extrapolated to none. r²SCAN+rVV10 relaxed the slabs at a cutoff of 570 eV with the Γ point. rev-vdW-DF2, RPBE-D3, HSE06-D3 and ωB97M-V are self-consistent single points on those structures, at 510 eV (570 for ωB97M-V). D3 is the dftd3 library's, with zero damping for RPBE and Becke–Johnson damping for HSE06. The free adsorbate is in a box, at Γ, relaxed from a conformer that the learned potential OrbMol chose. The DFT code's cutoffs are the middle of a smooth edge, and its single points have its search for lower electronic states. The slab's runs have no spin, and that with the adsorbate was tested for a magnetic state.", "slab": "The slab was cut from a glass that the learned potential PET-MAD-S 1.6 quenched from the melt, and that r²SCAN+rVV10 relaxed to zero stress. Its lower part is held, and the cut bonds there are capped with H or OH. That potential chose which silanols to condense, and annealed the top, and r²SCAN+rVV10 then chose among several forms. Its cell has 58 O, 29 Si and 8 H, and one adsorbate on one side, which is 0.69 per nm².", "search": "The learned potential PET-MAD with D3 and another learned potential proposed poses from 240 starts and 48 further moves. DFT took a few steps in 10 trials, and went on to relax 4. The search was for the whole molecule, and didn't look for its reactions, whose products may lie much lower. Starts were put in contact, so a barrier may lie between the gas and a structure here.", "known_errors": "Against 14 measured energies of small molecules on hydroxylated silica, r²SCAN+rVV10 failed our check. It missed them by 0.51 eV on average (95% of their mean), mostly binding too strongly, and changes between like cases by 0.30 eV (326%). The other methods' errors in the energies were 83% in rev-vdW-DF2, 78% in RPBE-D3, 101% in HSE06-D3 and 93% in ωB97M-V. All but one of those cases set a powder against the best site of a small patch of glass, which has deep hollows and strained Si. They leave out additions across a Si–O bond, by a rule made after the first results. On quartz, the one crystal, r²SCAN+rVV10's error was 5%. None of those adsorbates had Cl or Si. In 76 adsorptions of molecules on silicon and, less often, its oxide and nitride, mostly weak ones, the mean differences from our values corrected to CCSD(T) were 8% (0.05 eV) for r²SCAN+rVV10, 10% for rev-vdW-DF2, 12% for ωB97M-V, 15% for RPBE-D3 and 17% for HSE06-D3. In 70 random cases, two searches that were at least as thorough as this one differed by over 0.05 eV in five (by up to 1.2 eV, or about 50%), and in a sixth only one of them found a minimum with the molecule whole. So a lower structure is missed in a few per cent or more. In 25 cases, 1.3 to 2 times the area moved the energy by 0.02 eV on average (1%), and 0.19 at most. In 27 cases on nine crystalline faces, a slab half as thick again moved it by 0.01 eV on average (1%) and 0.08 at most, but on rutile TiO₂(110) the thickness moved it by up to 0.3 eV (12%). ", "notes": ["This is one patch of 1.5 nm² of one glass, whose sites differ from each other and from other patches'. It has strained small rings, and hollows about 5 Å deep. Its two silanols are a vicinal pair, with no hydrogen bond. One top Si is strongly flattened, and may be unusually reactive.", "The energies here count from a higher, metastable form."], "adsorption_energy_eV": {"r²SCAN+rVV10": -0.69, "rev-vdW-DF2": -0.63, "RPBE-D3": -0.66, "HSE06-D3": -0.82, "ωB97M-V": -0.74}, "agreement": "The 5 functionals agree on the sign. They span 0.19 eV, or 28% of r²SCAN+rVV10's value.", "log10_of_the_desorption_rate_per_s": {"about": "Only an estimate, which takes the binding energy for the barrier. Its prefactor of 1e16 per second is assumed, and could be off by two or three powers of ten. Each 0.1 eV of error in the energy is about another, and r²SCAN+rVV10 mostly binds too strongly, so the true rate is probably higher, and may lie outside the range. A reaction may come first.", "150 °C": {"r²SCAN+rVV10": 8, "range_over_the_functionals": [6, 8]}, "300 °C": {"r²SCAN+rVV10": 10, "range_over_the_functionals": [9, 10]}}, "in_r²SCAN+rVV10": {"geometry": {"about": "A bond here is a distance within 0.4 Å of the sum of two covalent radii, or 0.3 Å with H.", "binding": "No atom of it is within bonding distance of the surface. It accepts 1 hydrogen bond.", "hydrogen_bonds_ang": [{"surface O–H···Cl": 2.21}], "height_of_its_lowest_C_over_the_outermost_O_ang": -1.25, "its_most_changed_bonds_free_and_adsorbed_ang": {"Si–Cl": [[2.081, 2.117]]}, "largest_move_in_the_slab_but_for_H_ang": {"O": 0.13}, "shortest_distance_to_its_periodic_images_ang": 8.27}, "parts_of_the_energy_eV": {"straining_the_slab": 0.04, "straining_the_adsorbate": 0.03, "joining_the_two_in_those_shapes": -0.76}, "rVV10's_term_within_the_whole_eV": -0.4, "bader_charges_e": {"net_on_the_adsorbate's_atoms": 0.03, "at_its_closest_bonds_before_and_after": {"surface H (which had bonds to 1 O)": [0.61, 0.62], "adsorbate Cl (which had bonds to 1 Si)": [-0.81, -0.79]}}, "dipole_of_the_free_adsorbate_debye": 2.26, "shift_of_the_vacuum_level_on_adsorption_eV": -0.01, "other_relaxed_structures": [{"binding": "No atom of it is within bonding distance of the surface. It accepts 1 hydrogen bond.", "energy_from_the_same_zero_eV": -0.66}], "structure": {"about": "In Å, from the slab's nearest atom, with z along the outward normal.", "cell_ang": [[12.048, 0.0, 0.0], [-0.184, 12.041, 0.0], [0.0, 0.0, 31.0]], "adsorbate": ["Si 3.05 -1.08 -0.17", "C 1.80 -2.44 -0.39", "H 2.30 -3.31 -0.82", "H 1.35 -2.73 0.57", "H 0.99 -2.14 -1.06", "C 4.33 -1.51 1.10", "H 4.79 -2.48 0.87", "H 5.11 -0.75 1.15", "H 3.87 -1.59 2.09", "C 3.74 -0.50 -1.79", "H 4.47 0.29 -1.63", "H 4.20 -1.32 -2.34", "H 2.94 -0.10 -2.42", "Cl 2.03 0.59 0.64"], "nearest_atoms_of_the_slab": ["H 0.00 0.00 0.00", "O 6.41 1.26 -0.64", "O 0.90 -0.73 -3.61", "O 6.38 -2.40 -3.08", "O 5.40 -3.78 -1.29", "O -0.84 -0.19 -0.44", "O 1.08 1.95 -2.61", "O 3.23 1.76 -4.61", "O 7.01 -1.20 -1.00", "Si 7.42 0.33 -1.50", "Si 6.70 -2.72 -1.52", "Si 0.32 0.82 -3.53", "H 6.58 2.20 -0.61", "O 7.20 0.54 -3.12", "O 5.59 2.50 -3.75", "O 1.24 -3.42 -4.05", "O 2.15 -5.76 -3.02", "Si 0.50 -2.04 -4.52", "O 4.18 -6.23 -1.41", "O -0.76 2.42 -0.90", "Si 6.88 -2.85 -4.52", "Si 6.88 1.64 -4.26", "Si 2.00 1.68 -5.67", "O 0.53 1.44 -5.02", "Si 5.41 -5.28 -2.00", "Si 4.19 3.06 -4.32", "O 7.97 -3.63 -1.02", "O 5.73 -2.71 -5.62"]}}, "orbital_levels_from_the_vacuum_eV": {"about": "A thin slab's edges differ from a thick crystal's, and may be those of either face. An empty level within 1.2 eV of the vacuum is left out.", "r²SCAN+rVV10": {"clean_slab_over_the_whole_zone": {"highest_filled": -8.0, "lowest_empty": -2.19}, "free_adsorbate": {"highest_filled": -7.3}, "with_the_adsorbate_on_the_mesh": {"highest_filled": -7.56, "lowest_empty": -2.16, "shares_of_those_on_the_adsorbate": [0.97, 0.06]}}, "HSE06": {"clean_slab_over_the_whole_zone": {"highest_filled": -8.93, "lowest_empty": -2.01}, "free_adsorbate": {"highest_filled": -7.95}, "with_the_adsorbate_on_the_mesh": {"highest_filled": -8.18, "lowest_empty": -1.95, "shares_of_those_on_the_adsorbate": [0.98, 0.07]}}}, "runs_below": "They are those on the slab with its adsorbate, and any that ran out of memory. The references' had like inputs, and are left out with their warnings. The first steps were stopped after six on purpose, which the DFT code can call a failure.", "run_times": ["relaxations with a learned potential, and not DFT (109 atoms): 33 s on one shared H100.", "search for poses with the learned potential PET-MAD-S 1.6.0 and D3 (109 atoms): 1,801 s on 16 vCPUs (AMD EPYC).", "r²SCAN+rVV10 first steps from several poses in the DFT code, 3 runs (109 atoms): 169 to 400 s each on 8 vCPUs (AMD EPYC).", "r²SCAN+rVV10 relaxation, 4 runs (109 atoms): 59 to 352 s each on 8 vCPUs (AMD EPYC).", "r²SCAN+rVV10 single point, 2 runs (109 atoms): 104 to 203 s each on 8 vCPUs (AMD EPYC).", "rev-vdW-DF2 and RPBE single points (109 atoms): 39 s on 8 vCPUs (AMD EPYC).", "HSE06 single point (109 atoms): 12 s on one H200.", "ωB97M-V single point (109 atoms): 18 s on one H200."]}